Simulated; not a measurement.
{"series": "addition to dangling bonds, as the face changes (reaction: SiH₂(g) → SiH₂*; crystal: 4H-SiC; cover of the other sites: H; other atom's group: H)", "what_changes": "the face", "about": "These values are gathered from the members' own records, and the series may have further members that aren't given here. A pair of members is compared in the methods that have both. The methods disagree on it if two put it in opposite orders, each by more than any stated margin, and it's otherwise too close to tell if one is within that margin. Signs are counted likewise. A percentage is null where the mean size is within the margin. Agreement between methods doesn't show that they're right.", "quantities": [{"quantity": "the largest rise on the whole way from the reactants to the products, any desorption included, in eV", "methods_and_checks": ["Plane-wave PAW DFT on slabs in the DFT code, with no zero-point terms. A learned potential proposed the structures, r²SCAN+rVV10 converged them, and any other method is a single point on those. This sort of step missed our check against measurements. Against the measured activation energy of acetylene's sticking on Si(001), with zero-point terms added and the lowest of our mechanisms, r²SCAN+rVV10 was 0.50 eV too low (311% of its size). On the same structures the error was 0.48 eV (302%) in HSE06-D3(BJ), 0.41 eV (255%) in rev-vdW-DF2, 0.01 eV (6%) in RPBE. An apparent activation energy of sticking is only a rough measure of the saddle's energy from the gas. RPBE has no dispersion term, so can put a state that dispersion binds, as it does a large adsorbed molecule, far too high. The methods' agreement is therefore also counted without it. A value “on a cluster” is a hybrid's on the slab, corrected to the named method on a cluster that is cut from it, and so isn't independent of that hybrid's."], "members": [{"member": "(000-1) with bilayer steps, at a bare Si atom at a step's edge", "note": "No saddle was found. Its own record lists a doubt.", "r²SCAN+rVV10": 0.0}, {"member": "(000-1), at a bare C atom", "note": "No saddle was found. Its own record lists a doubt.", "r²SCAN+rVV10": 0.0}, {"member": "(0001) with bilayer steps, at a bare C atom at a step's edge", "note": "No saddle was found. Its own record lists a doubt.", "r²SCAN+rVV10": 0.0}, {"member": "(0001), at a bare Si atom", "note": "No saddle was found. Its own record lists a doubt.", "r²SCAN+rVV10": 0.0}, {"member": "(11-20), at a bare Si atom", "note": "No saddle was found. Its own record lists a doubt.", "r²SCAN+rVV10": 0.0}]}, {"quantity": "the reaction energy, in eV", "methods_and_checks": ["Plane-wave PAW DFT on slabs in the DFT code, with no zero-point terms. A learned potential proposed the structures, r²SCAN+rVV10 converged them, and any other method is a single point on those. This sort of step missed our check against measurements. Against the measured activation energy of acetylene's sticking on Si(001), with zero-point terms added and the lowest of our mechanisms, r²SCAN+rVV10 was 0.50 eV too low (311% of its size). On the same structures the error was 0.48 eV (302%) in HSE06-D3(BJ), 0.41 eV (255%) in rev-vdW-DF2, 0.01 eV (6%) in RPBE. An apparent activation energy of sticking is only a rough measure of the saddle's energy from the gas. RPBE has no dispersion term, so can put a state that dispersion binds, as it does a large adsorbed molecule, far too high. The methods' agreement is therefore also counted without it. A value “on a cluster” is a hybrid's on the slab, corrected to the named method on a cluster that is cut from it, and so isn't independent of that hybrid's."], "members": [{"member": "(000-1) with bilayer steps, at a bare Si atom at a step's edge", "note": "Its own record lists a doubt.", "r²SCAN+rVV10": -2.74, "CCSD(T) on a cluster": -2.55, "HSE06-D3(BJ)": -2.92, "rev-vdW-DF2": -2.5, "RPBE": -2.04, "ωB97M-V": -2.52}, {"member": "(000-1), at a bare C atom", "note": "Its own record lists a doubt.", "r²SCAN+rVV10": -3.48, "CCSD(T) on a cluster": -3.39, "HSE06-D3(BJ)": -3.61, "rev-vdW-DF2": -3.24, "RPBE": -2.7, "ωB97M-V": -3.33}, {"member": "(0001) with bilayer steps, at a bare C atom at a step's edge", "note": "Its own record lists a doubt.", "r²SCAN+rVV10": -3.2, "CCSD(T) on a cluster": -3.07, "HSE06-D3(BJ)": -3.37, "rev-vdW-DF2": -3.0, "RPBE": -2.4, "ωB97M-V": -3.02}, {"member": "(0001), at a bare Si atom", "note": "Its own record lists a doubt.", "r²SCAN+rVV10": -2.79, "CCSD(T) on a cluster": -2.64, "HSE06-D3(BJ)": -2.98, "rev-vdW-DF2": -2.54, "RPBE": -2.09, "ωB97M-V": -2.59}, {"member": "(11-20), at a bare Si atom", "note": "Its own record lists a doubt.", "r²SCAN+rVV10": -2.75, "CCSD(T) on a cluster": -2.55, "HSE06-D3(BJ)": -2.92, "rev-vdW-DF2": -2.5, "RPBE": -2.04, "ωB97M-V": -2.51}], "agreement": {"margin": 0.03, "all methods but CCSD(T) on a cluster and RPBE": {"on_each_member's_sign": {"agree": 5, "disagree": 0}, "on_each_pair's_order": {"agree": 9, "disagree": 0, "too_close_to_tell": 1}}, "all methods": {"on_each_member's_sign": {"agree": 5, "disagree": 0}, "on_each_pair's_order": {"agree": 9, "disagree": 0, "too_close_to_tell": 1}}, "HSE06-D3(BJ) against r²SCAN+rVV10": {"on_each_member's_sign": {"agree": 5, "disagree": 0}, "on_each_pair's_order": {"agree": 9, "disagree": 0, "too_close_to_tell": 1}, "mean_difference": -0.168, "mean_absolute_difference_as_percent_of_the_mean_size": 5.6, "mean_absolute_difference_in_changes_between_members_as_percent_of_their_mean_size": 6.7}, "rev-vdW-DF2 against r²SCAN+rVV10": {"on_each_member's_sign": {"agree": 5, "disagree": 0}, "on_each_pair's_order": {"agree": 9, "disagree": 0, "too_close_to_tell": 1}, "mean_difference": 0.236, "mean_absolute_difference_as_percent_of_the_mean_size": 7.9, "mean_absolute_difference_in_changes_between_members_as_percent_of_their_mean_size": 5.7}, "ωB97M-V against r²SCAN+rVV10": {"on_each_member's_sign": {"agree": 5, "disagree": 0}, "on_each_pair's_order": {"agree": 9, "disagree": 0, "too_close_to_tell": 1}, "mean_difference": 0.198, "mean_absolute_difference_as_percent_of_the_mean_size": 6.6, "mean_absolute_difference_in_changes_between_members_as_percent_of_their_mean_size": 11.4}, "CCSD(T) on a cluster against r²SCAN+rVV10": {"on_each_member's_sign": {"agree": 5, "disagree": 0}, "on_each_pair's_order": {"agree": 9, "disagree": 0, "too_close_to_tell": 1}, "mean_difference": 0.152, "mean_absolute_difference_as_percent_of_the_mean_size": 5.1, "mean_absolute_difference_in_changes_between_members_as_percent_of_their_mean_size": 14.5}, "RPBE against r²SCAN+rVV10": {"on_each_member's_sign": {"agree": 5, "disagree": 0}, "on_each_pair's_order": {"agree": 9, "disagree": 0, "too_close_to_tell": 1}, "mean_difference": 0.738, "mean_absolute_difference_as_percent_of_the_mean_size": 24.7, "mean_absolute_difference_in_changes_between_members_as_percent_of_their_mean_size": 14.5}}}]}